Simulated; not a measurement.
{"material": "P-3m1 Ta₂C(10-10) on P4/nmm InBi(001)", "family": "joints between two conductors", "design": {"substrate": "InBi", "film": "Ta2C", "fit": 1}, "method": "One abrupt interface between two stoichiometric slabs in vacuum, at 0 K, with the film strained to the substrate. Indices are on the axes of each space group's standard setting. Each crystal was relaxed beforehand in r²SCAN+rVV10 in VASP. The learned potential PET-MAD ranked its faces and endings, and with D3 chose the arrangement, and but for magnetic metals and some other magnets set the film's thinning and inner displacements and each slab's far face, which DFT holds as they are. r²SCAN+rVV10 in our DFT code (PAW, 480 eV, dipole correction) relaxed up to 6 Å on each side of the interface, and the same atoms of each slab alone, for up to three pairs of endings. The values are those of the pair with the highest work of separation less the cost of its two cuts, which is the potential's less what the bare slabs gain in DFT.", "check_against_measurements": {"summary": "The works were compared with published values for 30 pairs. The 6 pairs of solid elements, whose values rest on estimated surface energies, were 0.27 J/m² off (root mean square), but the 24 of a metal on a carbide, nitride or boride, mostly measured as liquid drops and then raised by 28% (the median by which the solid metals' calculated surface energies exceed their liquids' measured surface tensions), were 1.3 J/m² too high on average, and their differences hardly beat predicting none (1.15 against 1.26 J/m²). The work functions of 41 faces, nearly all of elements, were 0.31 eV off, and 0.11 eV too low on average. Works between other compounds, and the distance, are unchecked. About a fifth of the library was added after this comparison: most of its magnets, ordered alloys and semimetals, every crystal of over 24 atoms, and those with Pr, Nd or a noble gas.", "properties": {"work of separation": {"bar": "missed, with an error in a change of 1.18 J/m², against a bar of 0.45 and 1.44 for predicting no change", "least_change_taken_as_resolved": "1.45 J/m²"}, "contact potential": {"bar": "missed, with an error in a change of 0.41 eV, against a bar of 0.30 and 0.82 for predicting no change", "least_change_taken_as_resolved": "0.45 eV"}}}, "warnings": ["Nothing tests how far the two crystals would react in time, or whether this interface could be grown. Other faces, endings or oxygen contents can give very different values."], "caution": "Some of these results are doubtful; see the notes after them.", "substrate": {"formula": "InBi", "space_group": "P4/nmm", "lattice_lengths_A": [4.867, 4.867, 5.165], "face": "(001)", "cells_in_the_ending": 1, "outer_planes_before_relaxing": "Bi, In₂ at 1.9 Å", "on_the_relaxed_bare_face": "each element's outermost atom lies at a depth of 0.0 Å for Bi and 1.8 Å for In", "bare_work_function_eV": 4.45}, "film": {"formula": "Ta2C", "space_group": "P-3m1", "lattice_lengths_A": [3.103, 3.103, 4.935], "face": "(10-10)", "cells_in_the_ending": 1, "outer_planes_before_relaxing": "Ta, C at 0.9 Å, Ta at 1.8 Å, Ta at 2.7 Å", "on_the_relaxed_bare_face": "each element's outermost atom lies at a depth of 0.0 Å for Ta and 0.5 Å for C", "note": "The lattice lengths are the unstrained crystal's, and the bare levels the strained film's.", "bare_work_function_eV": 3.66}, "fit": "3 cells of Ta₂C(10-10) on 2 of InBi(001), with [0001] along [100], in 47.4 Å² and 69 atoms; the film is strained by +4.6% and −1.4% in the plane and −1.0% along its normal", "values": {"work_of_separation_J_per_m2": 2.44, "shortest_distance_across_A": 2.54, "contact_potential_eV": -0.79}, "standard_errors": {"work_of_separation_J_per_m2": 0.04, "contact_potential_eV": 0.33, "shortest_distance_across_A": 0.17}, "definitions": {"work_of_separation_J_per_m2": "The energy to part the interface into two relaxed slabs, with the film still strained.", "shortest_distance_across_A": "The shortest distance between an atom of the substrate and one of the film.", "contact_potential_eV": "The film's work function less the substrate's, on the bare faces that join.", "standard_errors": "Rough allowances for tied endings, a field in a slab, charge in r²SCAN's bands or a semimetal's gap on the k-mesh. They aren't statistical, and leave out the method's own error."}, "search": ["the learned potential PET-MAD, with D3's dispersion, relaxed 30 placings of 3 pairs of endings, and has a work of separation of 2.41 J/m² for this one", "InBi ends, before relaxing and in one cell of its face, in Bi, In₂ at 1.9 Å", "Ta₂C ends, before relaxing and in one cell of its face, in Ta, C at 0.9 Å, Ta at 1.8 Å, Ta at 2.7 Å"], "other_endings": ["in the same DFT with Ta₂C ending in Ta, Ta at 0.9 Å, C at 1.8 Å, Ta at 2.7 Å, which ranks 0.19 J/m² behind: contact potential −0.13 eV and work of separation 2.35 J/m², with a bare work function of 4.32 eV for Ta₂C and Ta–Bi nearest across (its joined cell's furthest atom, of Bi, moved 2.24 Å; less sure, for a rearranged joined cell and a slab that may have changed form)", "in the same DFT with Ta₂C ending in C, Ta at 0.9 Å, Ta at 1.8 Å, C at 2.7 Å, which ranks 0.80 J/m² behind: contact potential +0.88 eV and work of separation 1.75 J/m², with a bare work function of 5.33 eV for Ta₂C and C–Bi nearest across (its joined cell's furthest atom, of In, moved 2.10 Å; less sure, for a rearranged joined cell and a slab that may have changed form)", "another pair of endings ties with the first, in this ranking or in the potential's alone, so its values could have come first"], "bonding": "shortest distance across 2.54 Å (C–Bi, the film's atom first); contacts within 1.17 times their covalent radii and 0.7 Å of both atoms' shortest: C–Bi 4.2 per nm² at 2.54 Å, Ta–Bi 16.9 per nm² at 2.88–3.20 Å, Ta–In 6.3 per nm² at 2.95–3.03 Å", "structure": {"cell_A": [[4.867, 0.0, 0.0], [0.0, 9.735, 0.0], [0.0, 0.0, 40.96]], "symbols": "Bi In In Bi Bi In In Bi Bi In In Bi Bi In In Bi Bi In In Bi Bi In In Bi Ta C Ta Ta C Ta Ta C Ta Ta C Ta Ta C Ta Ta C Ta Ta C Ta Ta C Ta Ta C Ta Ta C Ta Ta C Ta Ta C Ta Ta C Ta Ta C Ta Ta C Ta", "substrate_atoms": 24, "positions_from_the_learned_potential_A": [[0.01, 2.44, 6.76], [0.0, 0.0, 8.55], [2.45, 2.44, 8.55], [2.43, 0.0, 10.44], [0.0, 2.43, 11.76], [0.0, 0.0, 13.66], [2.43, 2.43, 13.66], [2.43, 0.0, 15.55], [0.75, 2.43, 17.36], [4.02, 0.16, 18.41], [2.5, 2.44, 19.68], [1.02, 9.28, 20.85], [0.01, 7.31, 6.76], [0.0, 4.87, 8.55], [2.45, 7.3, 8.55], [2.43, 4.87, 10.44], [0.0, 7.3, 11.76], [0.0, 4.87, 13.66], [2.43, 7.3, 13.66], [2.43, 4.87, 15.55], [0.53, 7.31, 17.14], [4.03, 4.71, 18.41], [2.82, 7.3, 19.04], [1.0, 5.36, 20.87], [0.76, 4.04, 34.2], [4.44, 2.42, 33.63], [3.23, 4.04, 32.71], [0.79, 2.42, 31.71], [4.38, 4.04, 30.89], [3.16, 5.67, 30.01], [0.75, 4.03, 29.1], [4.38, 2.43, 28.21], [3.15, 4.07, 27.32], [0.74, 2.43, 26.42], [4.38, 4.06, 25.53], [3.12, 5.68, 24.72], [0.71, 4.05, 23.72], [4.39, 2.44, 22.87], [3.23, 4.01, 22.1], [0.76, 7.28, 34.2], [4.44, 5.66, 33.63], [3.23, 7.29, 32.71], [0.79, 5.66, 31.71], [4.38, 7.29, 30.89], [3.16, 8.91, 30.01], [0.75, 7.28, 29.1], [4.38, 5.68, 28.21], [3.15, 7.31, 27.32], [0.74, 5.68, 26.42], [4.38, 7.31, 25.52], [3.12, 8.93, 24.72], [0.67, 7.3, 23.67], [4.3, 5.69, 22.87], [3.11, 7.31, 22.08], [0.76, 0.79, 34.2], [4.44, 8.91, 33.63], [3.23, 0.8, 32.71], [0.79, 8.9, 31.71], [4.38, 0.8, 30.89], [3.16, 2.42, 30.01], [0.75, 0.79, 29.1], [4.38, 8.92, 28.21], [3.15, 0.82, 27.32], [0.74, 8.92, 26.42], [4.38, 0.81, 25.53], [3.13, 2.44, 24.7], [0.71, 0.83, 23.72], [4.3, 8.92, 22.87], [3.24, 0.86, 22.1]], "relaxed_positions_A": [[0.01, 2.44, 6.76], [0.0, 0.0, 8.55], [2.45, 2.44, 8.55], [2.43, 0.0, 10.44], [0.0, 2.43, 11.76], [0.0, 0.0, 13.66], [2.43, 2.43, 13.66], [2.43, 0.0, 15.55], [0.7, 2.44, 17.4], [3.96, 0.18, 18.42], [2.42, 2.44, 19.75], [1.04, 9.24, 20.89], [0.01, 7.31, 6.76], [0.0, 4.87, 8.55], [2.45, 7.3, 8.55], [2.43, 4.87, 10.44], [0.0, 7.3, 11.76], [0.0, 4.87, 13.66], [2.43, 7.3, 13.66], [2.43, 4.87, 15.55], [0.52, 7.3, 17.13], [3.96, 4.7, 18.42], [2.82, 7.3, 19.07], [1.04, 5.37, 20.89], [0.75, 4.04, 34.21], [4.43, 2.42, 33.64], [3.23, 4.04, 32.72], [0.78, 2.42, 31.72], [4.37, 4.04, 30.9], [3.16, 5.67, 30.02], [0.74, 4.03, 29.11], [4.37, 2.43, 28.22], [3.14, 4.07, 27.33], [0.75, 2.43, 26.44], [4.4, 4.06, 25.55], [3.14, 5.69, 24.71], [0.75, 4.05, 23.75], [4.46, 2.44, 22.87], [3.27, 4.0, 22.1], [0.75, 7.28, 34.21], [4.43, 5.66, 33.64], [3.23, 7.29, 32.72], [0.78, 5.66, 31.72], [4.37, 7.29, 30.9], [3.16, 8.91, 30.02], [0.74, 7.28, 29.11], [4.37, 5.68, 28.22], [3.14, 7.31, 27.33], [0.74, 5.68, 26.43], [4.39, 7.3, 25.54], [3.14, 8.93, 24.71], [0.71, 7.3, 23.7], [4.35, 5.68, 22.87], [3.14, 7.31, 22.09], [0.75, 0.79, 34.21], [4.43, 8.91, 33.64], [3.23, 0.8, 32.72], [0.78, 8.9, 31.72], [4.37, 0.8, 30.9], [3.16, 2.43, 30.02], [0.74, 0.79, 29.11], [4.37, 8.92, 28.22], [3.14, 0.82, 27.33], [0.74, 8.92, 26.43], [4.4, 0.81, 25.55], [3.15, 2.44, 24.7], [0.75, 0.83, 23.75], [4.35, 8.93, 22.87], [3.27, 0.87, 22.1]], "largest_force_eV_per_A": 0.011}, "notes_on_the_results": {"warnings": ["The joined cell has rearranged, moving an atom of Bi in InBi by 1.5 Å, and another search could end elsewhere.", "The calculated cell of InBi differs in shape from its measured one by over 5%, so the fit and the strains may not be the real crystal's.", "In the joined cell, through much of the slab of InBi, some distances between neighbours have changed by about 0.4 Å beyond any strain, so it may no longer have the structure that is named."]}, "run_times": ["structure search with the learned potential PET-MAD and D3 (69 atoms): 153 s on 16 vCPUs (Intel Xeon).", "r²SCAN+rVV10 relaxation of a slab in our DFT code, 7 runs (24 to 69 atoms): 42 to 189 s each on 16 vCPUs (AMD EPYC, Intel Xeon).", "r²SCAN+rVV10 single point of a slab in our DFT code, 7 runs (24 to 69 atoms): 34 to 557 s each on 16 vCPUs (AMD EPYC, Intel Xeon)."]}